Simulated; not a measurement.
{"formula": "Cu3NbSe4", "space_group": "P-43m", "property": "relaxed structure and ground state", "method": {"name": "LDA", "program": "dft", "in_general": "The crystal is relaxed with density functional theory in a plane-wave PAW code, using LDA, the local density approximation, with spin. DFT starts from a learned potential's guess (PET-MAD or PET-OMat) where that lies near the starting structure, and from the starting structure too where the guess goes far. A few collinear magnetic orders are tried wherever a moment survives, and the relaxation keeps the starting symmetry unless such an order lowers it. All this is at 0 K, for perfectly ordered crystals, without zero-point energy, spin–orbit coupling, a Hubbard U or long-range dispersion forces.", "caveats": ["Its PAW files were made for PBE, and in tests two programs' LDA formation energies typically differed by 0.01 eV per atom, and by 0.02 in oxides."]}, "values": {"volume_Å3_per_atom": 20.92, "density_g_per_cm3": 5.95, "formation_energy_eV_per_atom": -0.473, "band_gap_eV": 1.31, "least_direct_gap_eV": 1.77, "magnetic_order": "none"}, "structure": {"cell": {"a": 5.511}, "sites": [["Cu", "3c", 0, 0.5, 0.5], ["Nb", "1b", 0.5, 0.5, 0.5], ["Se", "4e", 0.2453, 0.2453, 0.2453]], "relaxed_in": "LDA", "starting_structure": "a calculated one from the Materials Project", "before_relaxation": {"space_group": "P-43m", "cell": {"a": 5.665}, "sites": [["Cu", "3c", 0, 0.5, 0.5], ["Nb", "1b", 0.5, 0.5, 0.5], ["Se", "4e", 0.2499, 0.2499, 0.2499]]}}, "notes_on_the_results": {"notes": ["Relaxed Cu₃NbSe₄: space group P-43m, 8 atoms in the primitive cell, 20.92 Å³ per atom, 5.95 g/cm³", "Neighbours: Cu has 4 Se at 2.40 Å and 2 Nb at 2.76 Å [CuSe₄ tetrahedron]. Nb has 4 Se at 2.43 Å and 6 Cu at 2.76 Å [NbSe₄ tetrahedron]. Se has 3 Cu at 2.40 Å and 1 Nb at 2.43 Å. The shortest Cu–Cu distance is 3.90 Å.", "Formation energy: −0.473 eV per atom, from fcc Cu (space group Fm-3m), bcc Nb (space group Im-3m) and trigonal Se (space group P3_121).", "Magnetism: no moments survive from a start with parallel spins.", "Band gap (LDA): 1.31 eV, indirect, from R to X. The least direct gap is 1.77 eV, at X."]}, "run_times": {"this_calculation": ["LDA single point, 2 runs (8 atoms): 6 s (54 k-points, spin-polarised) and 7 s (256 k-points) on 4 vCPUs (AMD EPYC).", "LDA relaxation (8 atoms, 54 k-points, 5 steps): 8 s on 4 vCPUs (AMD EPYC).", "LDA single point with band energies, 2 runs (8 atoms, 54 k-points): 5 s (bands at 21 k-points) and 10 s (bands at 36 k-points) on 4 vCPUs (AMD EPYC).", "Together these used 2.4 vCPU-minutes."]}}